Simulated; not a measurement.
{"material": "amorphous B₀.₈Hf₀.₂O₁.₆ on GaN", "family": "amorphous insulators on GaN and silicon carbide", "design": {"channel": "GaN", "host": "B", "guest": "Hf", "share": 0.2, "nitrogen": 0}, "what": "one cell of amorphous B₀.₈Hf₀.₂O₁.₆", "formula": "Hf9B36O72", "method": "Quenched from the melt with the learned potential PET-MAD, which also gave the vibrations, and relaxed with its cell in r²SCAN (our DFT code). The gap with vibrations is from one snapshot, so its difference from the gap at rest is noisy. A gap is at Γ. It passes over one filled level for every 20 anions, and up to as many empty ones that are spread over fewer than ten atoms. The optical permittivity is from r²SCAN in VASP.", "check_against_measurements": {"summary": "Barriers for holes were compared with 18 photoemission values from three groups, mostly of simple oxides on GaN. A change of insulator within one group's values was 0.63 eV off, against 1.03 eV for predicting no change, but among the metal oxides alone it was hardly better than predicting no change. Barriers for electrons failed the same check (1.6 eV off, no better than no change), and oxynitrides, the interface's own dipole and the other properties are unchecked.", "properties": {"barrier for holes": {"bar": "missed, with an error in a change of 0.63 eV, where 0.5 was allowed and predicting no change gives 1.03", "least_change_taken_as_resolved": "0.65 eV"}}, "failed": {"barrier for electrons": "an error in a change of 1.63 eV, against a bar of 0.50 and 1.60 for predicting no change"}}, "known_limit": "Against 12 measured cases on GaN and SiC, ten of this method's conduction edges were within about 0.8 eV, as often high as low. MgO's was about 3 eV too low, and that of an oxide of Al and Ti 1.5 eV too high. So a change in the barrier for electrons between insulators was no better than predicting none.", "caveats": ["By our own rule, a cell is partly crystallised if its cations' strongest Bragg peak is over half a perfect crystal's. Glassy ones have 0.15 to 0.4 of it, and some lie between.", "The hybrid's gaps of these glasses can miss those of real films by about 2 eV either way. Silica's is 9.9 eV against a measured 8.9 (Afanas'ev and Stesmans, 2000), and MgO's barriers on GaN are 2.3 eV for holes and 0.1 for electrons, against a measured 1.2 and 2.8 (Supardan and colleagues, 2019)."], "quench_ps": 14.4, "partly_crystallised": false, "density_g_cm3": 3.149, "optical_permittivity_zz": 2.305, "gap_ev": {"r2scan": 5.938, "hse06": 7.067, "dielectric_dependent_pbe0": 9.593, "dielectric_dependent_pbe0_with_vibrations": 9.125}, "cations": {"B": {"anions_around": 3.028, "median_bond_angstrom": 1.366}, "Hf": {"anions_around": 5.889, "median_bond_angstrom": 2.064}}, "largest_force_left_ev_angstrom": 0.045, "structure_from_learned_potential": {"lattice_angstrom": [[11.812, 0.0, 0.0], [0.0, 11.812, 0.0], [0.0, 0.0, 11.812]], "sites_fractional": [["O", 0.5046, 0.9225, 0.0465], ["O", 0.5207, 0.0182, 0.6285], ["O", 0.425, 0.1236, 0.7682], ["O", 0.8105, 0.7917, 0.9214], ["O", 0.7141, 0.2746, 0.4534], ["O", 0.9125, 0.2547, 0.4733], ["O", 0.3897, 0.9672, 0.8918], ["B", 0.622, 0.677, 0.4666], ["O", 0.2841, 0.4143, 0.2393], ["O", 0.7791, 0.8776, 0.7005], ["O", 0.6009, 0.1801, 0.02], ["O", 0.2405, 0.0483, 0.7957], ["O", 0.3623, 0.2864, 0.9499], ["O", 0.0999, 0.5696, 0.7014], ["B", 0.3232, 0.5131, 0.584], ["O", 0.2152, 0.4819, 0.5588], ["B", 0.4534, 0.8029, 0.4183], ["B", 0.1122, 0.5058, 0.6069], ["O", 0.7005, 0.3745, 0.2747], ["Hf", 0.7572, 0.9349, 0.8512], ["O", 0.123, 0.703, 0.3292], ["B", 0.6596, 0.2964, 0.3553], ["Hf", 0.1936, 0.8541, 0.3037], ["B", 0.3634, 0.6754, 0.8908], ["B", 0.5289, 0.9683, 0.526], ["O", 0.4844, 0.3757, 0.1336], ["B", 0.2885, 0.1894, 0.4695], ["O", 0.7516, 0.9801, 0.0554], ["O", 0.0535, 0.0801, 0.8411], ["B", 0.0142, 0.0379, 0.2167], ["B", 0.9871, 0.5834, 0.737], ["B", 0.6603, 0.5349, 0.9266], ["O", 0.2741, 0.3911, 0.8011], ["O", 0.7625, 0.5414, 0.8752], ["Hf", 0.9911, 0.3855, 0.4123], ["Hf", 0.6081, 0.0501, 0.1214], ["B", 0.0443, 0.6644, 0.0679], ["O", 0.0584, 0.1402, 0.2471], ["O", 0.5332, 0.7184, 0.4059], ["O", 0.9404, 0.674, 0.0207], ["B", 0.1015, 0.6087, 0.271], ["O", 0.806, 0.355, 0.8129], ["B", 0.4883, 0.519, 0.4353], ["O", 0.9432, 0.2199, 0.7519], ["O", 0.5511, 0.9208, 0.2613], ["B", 0.4964, 0.9465, 0.929], ["O", 0.1806, 0.1451, 0.418], ["O", 0.0671, 0.9395, 0.2434], ["O", 0.9113, 0.8591, 0.0826], ["B", 0.2209, 0.0408, 0.4755], ["B", 0.1855, 0.4101, 0.2868], ["B", 0.3166, 0.4968, 0.7922], ["B", 0.3536, 0.0455, 0.8151], ["O", 0.8552, 0.0684, 0.8509], ["O", 0.4956, 0.4785, 0.3301], ["O", 0.1936, 0.9363, 0.4546], ["O", 0.6795, 0.0677, 0.2718], ["B", 0.564, 0.3222, 0.6963], ["O", 0.6204, 0.712, 0.7364], ["O", 0.4403, 0.1301, 0.1849], ["B", 0.8581, 0.9607, 0.1001], ["B", 0.2769, 0.301, 0.8756], ["O", 0.8718, 0.4661, 0.3359], ["O", 0.5526, 0.2166, 0.6483], ["O", 0.1857, 0.229, 0.869], ["O", 0.5768, 0.4083, 0.617], ["B", 0.8072, 0.264, 0.5195], ["B", 0.1606, 0.1222, 0.8343], ["O", 0.361, 0.5326, 0.6906], ["O", 0.9446, 0.4969, 0.8013], ["O", 0.1165, 0.5005, 0.322], ["O", 0.5964, 0.5574, 0.4904], ["O", 0.3683, 0.7996, 0.3402], ["Hf", 0.5258, 0.3168, 0.9722], ["O", 0.6351, 0.4613, 0.0145], ["B", 0.5477, 0.6798, 0.8143], ["O", 0.3102, 0.975, 0.2166], ["B", 0.8369, 0.4649, 0.8287], ["O", 0.3923, 0.529, 0.4928], ["O", 0.2617, 0.7749, 0.1558], ["Hf", 0.7705, 0.7147, 0.6627], ["O", 0.9127, 0.0425, 0.1602], ["O", 0.5567, 0.2548, 0.3365], ["O", 0.7382, 0.5373, 0.6343], ["Hf", 0.436, 0.8202, 0.1739], ["O", 0.0608, 0.6019, 0.1637], ["B", 0.7705, 0.47, 0.2837], ["O", 0.5042, 0.6711, 0.1548], ["O", 0.5725, 0.6057, 0.9017], ["B", 0.6132, 0.9955, 0.3315], ["O", 0.0194, 0.4644, 0.552], ["B", 0.9495, 0.1235, 0.8163], ["O", 0.3457, 0.2751, 0.4336], ["O", 0.1271, 0.3099, 0.3188], ["O", 0.4573, 0.8788, 0.5041], ["O", 0.5915, 0.9579, 0.8696], ["O", 0.4392, 0.7217, 0.8179], ["O", 0.7141, 0.7275, 0.5011], ["B", 0.3358, 0.0852, 0.2086], ["B", 0.2387, 0.7382, 0.0491], ["B", 0.6453, 0.4956, 0.5929], ["B", 0.8843, 0.7749, 0.006], ["O", 0.3191, 0.569, 0.8833], ["B", 0.849, 0.2829, 0.7316], ["O", 0.3049, 0.0947, 0.5384], ["O", 0.2622, 0.1774, 0.2358], ["Hf", 0.5728, 0.5203, 0.1768], ["O", 0.3333, 0.7416, 0.982], ["O", 0.9273, 0.6729, 0.7029], ["O", 0.1358, 0.7081, 0.0101], ["Hf", 0.4112, 0.2954, 0.2666], ["B", 0.1534, 0.1863, 0.2959], ["O", 0.7894, 0.2752, 0.6333], ["O", 0.7248, 0.5634, 0.2353], ["B", 0.5006, 0.1195, 0.6805], ["O", 0.6047, 0.004, 0.4461], ["O", 0.5555, 0.3444, 0.8081]]}, "structure_after_r2scan": {"lattice_angstrom": [[11.989, 0.075, -0.126], [0.075, 11.631, -0.276], [-0.126, -0.276, 11.908]], "sites_fractional": [["O", 0.5022, 0.9194, 0.0417], ["O", 0.5236, 0.0094, 0.6304], ["O", 0.4216, 0.1231, 0.7621], ["O", 0.8136, 0.7891, 0.9112], ["O", 0.7117, 0.286, 0.4446], ["O", 0.9086, 0.2601, 0.4522], ["O", 0.3905, 0.9727, 0.8881], ["B", 0.6145, 0.6711, 0.4738], ["O", 0.281, 0.4176, 0.2391], ["O", 0.7796, 0.8855, 0.7047], ["O", 0.5996, 0.1788, 0.0299], ["O", 0.2398, 0.0571, 0.7992], ["O", 0.3666, 0.2881, 0.943], ["O", 0.0938, 0.5617, 0.7078], ["B", 0.3175, 0.5203, 0.5813], ["O", 0.21, 0.4922, 0.556], ["B", 0.4544, 0.794, 0.4111], ["B", 0.1083, 0.5076, 0.6064], ["O", 0.6988, 0.3834, 0.2698], ["Hf", 0.7547, 0.9386, 0.8571], ["O", 0.121, 0.7063, 0.3302], ["B", 0.6597, 0.3035, 0.3448], ["Hf", 0.1965, 0.8529, 0.3051], ["B", 0.371, 0.6803, 0.8982], ["B", 0.5275, 0.9616, 0.5247], ["O", 0.4775, 0.3805, 0.1316], ["B", 0.301, 0.1963, 0.4638], ["O", 0.7522, 0.9772, 0.06], ["O", 0.0569, 0.0912, 0.8546], ["B", 0.0156, 0.0363, 0.2211], ["B", 0.9812, 0.5739, 0.7393], ["B", 0.666, 0.5246, 0.9363], ["O", 0.2873, 0.3921, 0.7917], ["O", 0.7675, 0.5222, 0.8894], ["Hf", 0.9901, 0.3895, 0.4016], ["Hf", 0.6066, 0.0453, 0.1239], ["B", 0.0458, 0.6612, 0.0586], ["O", 0.0606, 0.1409, 0.2509], ["O", 0.5338, 0.7072, 0.3994], ["O", 0.9451, 0.6709, 0.0057], ["B", 0.0972, 0.6129, 0.2655], ["O", 0.8118, 0.3379, 0.8075], ["B", 0.4804, 0.5183, 0.4385], ["O", 0.9311, 0.1874, 0.7353], ["O", 0.5445, 0.9175, 0.2562], ["B", 0.4954, 0.9507, 0.9279], ["O", 0.1921, 0.151, 0.4165], ["O", 0.0708, 0.9377, 0.2445], ["O", 0.9162, 0.8597, 0.0732], ["B", 0.2337, 0.0484, 0.4738], ["B", 0.1841, 0.4128, 0.2844], ["B", 0.3235, 0.5008, 0.7873], ["B", 0.3527, 0.0503, 0.8132], ["O", 0.8637, 0.0627, 0.8701], ["O", 0.4916, 0.4768, 0.3327], ["O", 0.204, 0.9424, 0.4549], ["O", 0.6764, 0.0588, 0.2761], ["B", 0.5645, 0.3195, 0.7047], ["O", 0.6313, 0.7285, 0.7664], ["O", 0.4358, 0.127, 0.1801], ["B", 0.8593, 0.9594, 0.1017], ["B", 0.2823, 0.3078, 0.8697], ["O", 0.8706, 0.4745, 0.3314], ["O", 0.5585, 0.2096, 0.6571], ["O", 0.1854, 0.2452, 0.866], ["O", 0.5682, 0.4045, 0.6262], ["B", 0.8082, 0.271, 0.5043], ["B", 0.1608, 0.1333, 0.839], ["O", 0.3579, 0.5413, 0.6873], ["O", 0.9406, 0.4862, 0.7985], ["O", 0.1087, 0.5028, 0.3109], ["O", 0.5842, 0.5539, 0.5021], ["O", 0.3706, 0.7949, 0.3324], ["Hf", 0.5276, 0.3152, 0.9766], ["O", 0.6377, 0.4579, 0.0253], ["B", 0.5596, 0.6833, 0.8337], ["O", 0.3092, 0.9719, 0.2132], ["B", 0.8382, 0.4502, 0.8301], ["O", 0.3834, 0.5315, 0.4902], ["O", 0.2544, 0.767, 0.1569], ["Hf", 0.7672, 0.7171, 0.675], ["O", 0.9118, 0.0403, 0.1695], ["O", 0.5614, 0.2563, 0.3184], ["O", 0.7212, 0.5401, 0.6502], ["Hf", 0.4276, 0.821, 0.1644], ["O", 0.0566, 0.6099, 0.1583], ["B", 0.7674, 0.4809, 0.2852], ["O", 0.4978, 0.6693, 0.1501], ["O", 0.5818, 0.5983, 0.9076], ["B", 0.6064, 0.991, 0.331], ["O", 0.0185, 0.4657, 0.5454], ["B", 0.9499, 0.1151, 0.8222], ["O", 0.3559, 0.2808, 0.4275], ["O", 0.1317, 0.3128, 0.3207], ["O", 0.4597, 0.8691, 0.5014], ["O", 0.5912, 0.9699, 0.8769], ["O", 0.4523, 0.7272, 0.8389], ["O", 0.7009, 0.7251, 0.5167], ["B", 0.334, 0.0834, 0.2052], ["B", 0.2354, 0.7331, 0.0484], ["B", 0.6318, 0.4944, 0.6045], ["B", 0.8886, 0.7731, 0.9945], ["O", 0.3287, 0.5727, 0.8822], ["B", 0.8503, 0.2678, 0.7194], ["O", 0.3207, 0.104, 0.5325], ["O", 0.2609, 0.1771, 0.2325], ["Hf", 0.5692, 0.5228, 0.1835], ["O", 0.3308, 0.7483, 0.9874], ["O", 0.9213, 0.6641, 0.7057], ["O", 0.1385, 0.6955, 0.0025], ["Hf", 0.4113, 0.2986, 0.2616], ["B", 0.1577, 0.1881, 0.2958], ["O", 0.799, 0.2799, 0.6179], ["O", 0.7167, 0.5768, 0.2482], ["B", 0.5026, 0.1139, 0.6828], ["O", 0.5945, 0.0025, 0.4444], ["O", 0.5618, 0.3444, 0.8163]]}, "run_times": ["r²SCAN and HSE06 on the channel's crystal in our DFT code (4 atoms): 11 s on 16 vCPUs (Intel Xeon).", "melt, quench and vibrations of the glass with PET-MAD, 6 runs (117 atoms): 2,475 to 3,810 s each on 4 vCPUs (AMD EPYC).", "r²SCAN relaxation of the glass in our DFT code, 6 runs (117 atoms): 193 to 796 s each on 16 vCPUs (AMD EPYC).", "levels of the glass in our DFT code, once with HSE06 and twice with dielectric-dependent PBE0, 6 runs (117 atoms): 282 to 565 s each on 16 vCPUs (AMD EPYC, Intel Xeon).", "melt and quench of the insulator on the channel with PET-MAD, 10 runs (307 atoms): 824 to 2,450 s each on 16 vCPUs (AMD EPYC, Intel Xeon).", "r²SCAN relaxation of the stack in our DFT code, 10 runs (397 atoms): 597 to 1,536 s each on 16 vCPUs (Intel Xeon)."]}